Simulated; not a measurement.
{"formula": "BaSiO3", "space_group": "R-3m", "property": "Bader charges", "method": {"name": "r²SCAN, with Bader's analysis of the density", "program": "our DFT code", "known_error": "In our tests on over 100 crystals, our DFT code's and VASP's mean charges of an element differed by 0.01 e in the median, and by about 0.3 e at most, in perchlorates, where our DFT code's match a calculation with all the electrons."}, "notes": ["A Bader charge is not an oxidation state: in a salt it's usually smaller, and in an alloy it also counts how the atoms share the space.", "Our own script averages the atoms' charges, and gives any maximum of the density on a bond between two like atoms of a non-metal or metalloid to those atoms.", "The remaining notes are on the crystal's structure and ground state.", "A real form can lie above another if it is made at high pressure or temperature. DFT can also misrank two forms, as r²SCAN puts rutile above anatase, and hcp Co above bcc.", "The gap in r²SCAN is typically 20 to 30% too narrow, by our tests."], "structure": {"cell": {"a": 5.552, "c": 19.967}, "sites": [["Ba", "3a", 0, 0, 0], ["Ba", "6c", 0, 0, 0.2135], ["Si", "3b", 0, 0, 0.5], ["Si", "6c", 0, 0, 0.3806], ["O", "9e", 0.5, 0, 0], ["O", "18h", 0.1413, 0.8587, 0.5583]], "relaxed_in": "r²SCAN", "starting_structure": "a calculated one from the Materials Project"}, "values": {"mean_charges_e": {"Ba": 1.61, "Si": 3.28, "O": -1.63}, "mean_basin_volumes_Å3": {"Ba": 20.3, "Si": 2.7, "O": 12.1}}, "ground_state": {"method": "r²SCAN", "program": "our DFT code", "energy_above_hull_meV_per_atom": 256, "magnetic_order": "none"}, "notes_on_the_results": {"notes": ["The remaining notes are on the crystal's structure and ground state.", "The crystal lies 256 meV per atom above another structure of this formula, one from the Materials Project in space group C2/c."]}, "run_times": {"this_property": ["Our DFT code, r²SCAN single point with Bader charges (15 atoms, 245 k-points): 15 s on 4 vCPUs (AMD EPYC)."]}}